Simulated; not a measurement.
{"formula": "Sr5Sn2P6", "space_group": "Pbam", "property": "large polarons", "method": {"name": "r²SCAN+rVV10, by Fröhlich's model and Feynman's solution of it, from the band masses, the Born charges and the vibrations at Γ, with the response to a field in r²SCAN", "program": "dft", "known_error": "In our tests on six simple semiconductors and halides, the electrons' coupling lay within 20% of the value that follows from measurements in five (listed by Devreese, arXiv:cond-mat/0004497) and was half of it in CuCl (whose measured phonon we took from memory), and holes, edges of d or f bands and compounds of Pb, Bi or Po weren't tested."}, "notes": ["Spin–orbit coupling is left out. Where an edge is made of the levels of Sn, other than s levels, it can change that carrier's mass severalfold, and the other values change with the mass.", "Masses are in electron masses, at the polar phonons' energy from each band edge, and α is the Fröhlich coupling. The model leaves out short-range forces, which can trap a carrier whatever its α.", "Here k is in the reciprocal vectors of the cell that is given."], "caution": "Some of these results are doubtful; see the notes after them.", "values": {"electron_frohlich_coupling": 0.539, "electron_polaron_binding_meV": 17, "electron_polaron_mass_m_e": 0.25, "hole_frohlich_coupling": 1.09, "hole_polaron_binding_meV": 34, "hole_polaron_mass_m_e": 0.69, "mean_longitudinal_polar_phonon_meV": 31}, "structure": {"cell": {"a": 12.171, "b": 13.851, "c": 4.128}, "sites": [["Sr", "2a", 0, 0, 0], ["Sr", "4g", 0.119, 0.2399, 0], ["Sr", "4g", 0.1266, 0.5698, 0], ["Sn", "4h", 0.2158, 0.8963, 0.5], ["P", "4g", 0.1349, 0.8069, 0], ["P", "4h", 0.0789, 0.3953, 0.5], ["P", "4h", 0.1711, 0.0748, 0.5]], "relaxed_in": "r²SCAN+rVV10", "starting_structure": "a calculated one from the Materials Project"}, "ground_state": {"method": "r²SCAN+rVV10", "program": "dft", "energy_above_hull_meV_per_atom": 0, "magnetic_order": "none"}, "notes_on_the_results": {"notes": ["ε∞ is 8.57 and ε₀ is 15.6, and 1/ε∞ − 1/ε₀, as a mean over directions, is 0.0524. The longitudinal polar modes that screen most lie between 18 and 41 meV.", "Electrons, at Γ: the conductivity mass is 0.23, and α uses ⟨√m⟩² = 0.23. Summed over the polar modes, α is 0.54, and with a mean phonon of 31 meV the length √(ħ/2mω) is 23.2 Å. The polaron is bound by 16.7 meV, and its mass is 0.25.", "Holes, at the zone-boundary point k = (0, 0.5, 0): the conductivity mass is 0.50, and α uses ⟨√m⟩² = 0.91, over 2 bands. Summed over the polar modes, α is 1.09, and with a mean phonon of 31 meV the length √(ħ/2mω) is 11.7 Å. The polaron is bound by 33.7 meV, and its mass is 0.69. With the band's anisotropy, the coupling adds to the polaron's mass, to first order, as α = 1.81 would in a round band. By direction and band, the masses run from about 0.20 to 10 or more, so one mass stands for them only roughly. At Γ the valence bands are within 0.04 eV of this edge, which a parabola with that conductivity mass wouldn't be, so the holes' values are rough.", "Each band within 0.12 eV of an edge is calculated out to 0.4 Å⁻¹ from it, and interpolated smoothly between the calculated directions. The conductivity mass is from the carriers' mean squared speed in those bands, by Boltzmann's weights. Their kT is set to two fifths of the phonons' energy, so that a parabolic band's current would be carried at that energy.", "For the coupling and the range of masses, a band is taken as a parabola in each direction, which understates α and the polaron's mass where it flattens further out. Where it doesn't reach the phonons' energy, the parabola is fitted where it comes nearest to that, and is rough. In the coupling, a split-off band counts by its Boltzmann factor at 300 K, or is left out if it's over 0.04 eV away and flat in some direction. A polaron's mass is the conductivity mass times the factor that Feynman's whole solution gives for the ellipsoid that best fits its band.", "With so narrow a calculated gap, ε∞ and a light band's mass can be far off, and the polarons' values with them.", "The remaining notes are on the crystal's structure and ground state.", "At its size, the gap in r²SCAN+rVV10 is typically 20 to 40% too narrow, by our tests, and can be under half the real one."]}, "run_times": {"this_property": ["r²SCAN+rVV10 finite-difference Γ-point phonons with their ground state (26 atoms, 81 k-points): 22 s on one H100 GPU.", "r²SCAN DFPT permittivity and Born charges with their ground state (26 atoms, 81 k-points, 162-point k-mesh for the density and further k-points of its own for the field's response): 4.5 min on 16 vCPUs (AMD EPYC).", "r²SCAN+rVV10 single point with band energies, 2 runs (26 atoms, 40 k-points, bands at 56 k-points): 15 to 78 s each on 16 vCPUs.", "r²SCAN+rVV10 single point with band energies (26 atoms, 40 k-points, bands at 169 k-points): 47 s on 16 vCPUs (Intel Xeon).", "Together these used 1.8 vCPU-hours and 22 s of an H100."]}}